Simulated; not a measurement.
{"material": "amorphous SiO₂/largely crystalline HfO₂ with an oxide layer of Sm, at 10.9×10¹⁴ cations/cm²", "family": "thinner and thicker dipole layers between amorphous silica and largely crystalline hafnia", "design": {"dopant": "Sm", "codopant": null, "share": 50, "cations": 12}, "added_cations_1e14_per_cm2": {"Sm": 10.88}, "method": "Learned potentials made this structure. NEP89 quenched the two films, and PET-MAD relaxed them, and then, with every mass set to 25 u, melted the middle of the stack at 5000 K, held it at 3200 K for 4.5 ps, cooled it to 1400 K in 9 ps and then to 100 K, and relaxed it. r²SCAN in our DFT code at 500 eV (PAW, Γ point, dipole correction) then relaxed it for up to 12 steps, towards 0.12 eV/Å. Atoms tagged 0 stayed where the potentials put them, and those tagged 2 moved as one body. The undoped stacks' and crystalline oxides' values were calculated beforehand in our DFT code, with the same PAW files. A threshold shift is the vacuum step of a blank, which is the same stack with a layer of HfO₂, less this stack's. The learned potential is poor for open 4f shells, so it melted Y in place of Sm, and only the DFT relaxation tells the two apart. There Sm is trivalent, with its 4f electrons held in the core, so their levels are left out of the gap. The blank's layer has as many cations as this one. What HSE06 adds to the blank is taken from a blank with eight. No cell was tested for whether bonds still join the silica to the hafnia.", "check_against_measurements": {"summary": "At these doses this method failed its check, on La, Al and Y. With 4 cations their shifts from the blank were 0.165 V off (root mean square), where predicting no shift gives 0.166, and with 12 they were 0.37 V off, against 0.29. From the stack with no layer, which wasn't the check's zero, they were 0.05 and 0.20 V off. At both doses the three came out in the measured order, and differences between them were 0.04 and 0.31 V off, against 0.26 and 0.47 for predicting none. The measured values were interpolated or scaled from other doses. The other elements, and the gap, thickness and energy, are unchecked.", "properties": {}}, "limits": "There is no silicon channel, gate metal or fixed charge, and the layer was put at the interface by hand. The potentials have no explicit long-range electrostatics. PET-MAD's energies favour large dipoles more than r²SCAN's do, so it probably exaggerates differences between layers. The slab's free faces can set its gap. The melt's height is fixed by an assumed volume for each oxide, which the added thickness mostly repeats.", "caution": "Some of these results are doubtful; see the notes after them.", "zero_of_the_shifts": "The blank only adds HfO₂ to HfO₂, which should shift nothing, yet its vacuum step lies 0.41 ± 0.05 V from that of the stack with no layer, for an unknown cause. So the zero of these shifts is unsure by about that much, and those from the blank were mostly more negative than the measured ones.", "cells": 125, "threshold_shift_V": {"mean": -0.687, "standard_error": 0.083}, "added_thickness_angstrom": {"mean": 4.173, "standard_error": 0.021}, "slab_gap_r2SCAN_plus_HSE06_opening_eV": {"mean": 4.861, "standard_error": 0.048}, "energy_per_cation_from_crystalline_oxide_eV": {"mean": -0.146, "standard_error": 0.023}, "single_cells_shifts_V": [-0.75, 0.54, -0.96, 1.05, -1.73, 0.55, -0.47, -1.53, -0.45, -0.74, -0.62, 0.78, -0.09, 1.66, -0.86, -0.48, -0.44, -0.04, -0.97, -0.02, -1.25, 1.02, -1.09, -2.27, -0.78, 0.45, 0.65, -2.24, -0.91, -1.62, -1.48, -1.59, -1.56, -1.55, -0.57, -0.33, 0.29, -2.37, -1.16, -1.88, 0.0, -0.59, -0.95, -0.46, -0.44, -1.12, -0.17, -0.65, -0.51, 0.86, -1.05, -0.7, -0.27, -1.67, 0.85, -1.64, -0.17, -0.25, -0.97, 0.3, -1.63, -1.96, 0.78, -1.42, -1.91, -0.74, -2.33, -1.79, -2.43, -0.57, 0.07, -0.83, -0.69, -0.34, -0.22, -1.3, -0.83, -0.16, 0.15, 0.42, -1.47, -2.05, 0.73, 0.4, -2.17, -0.13, -0.21, -0.81, -0.45, -1.17, -0.93, -1.37, -1.16, -1.61, 0.0, -1.51, 0.82, -0.99, 0.11, -1.06, -1.3, -2.72, -1.14, 0.57, -1.11, -1.95, -0.46, -0.26, -1.82, -0.84, -0.67, 0.95, 0.17, 0.7, -0.08, -2.74, -2.63, 0.49, 0.12, 0.0, -0.49, -0.57, -1.41, -0.14, -0.48], "report": "Means over 125 cells, each ± its standard error. Learned potentials melted, quenched and relaxed them, and r²SCAN relaxed their middles further.\nLeft out: 2 because an atom of the melt reached an outer face; 1 because the gap was under 0.2 eV.\nThreshold shift from the blank: −0.69 ± 0.08 V. Single cells scatter by 0.92 V, with quartiles of −1.37, −0.67 and −0.08 V.\nThat is a dipole of −0.17 ± 0.02 D for each added cation, counted positive where the hafnia's side is positive.\nFrom the stack with no layer, the shift would be −0.28 ± 0.08 V. At this dose that zero came nearer the measurements, on the three elements that were compared.\nFormal ionic charges on the same atoms, with no electronic screening, would give −0.95 ± 0.37 V from the blank.\nIn 4 of the cells, HSE06 at fixed atoms moves the shift by −0.01 ± 0.02 V. That isn't included.\nNo measured shift was compared for Sm.\nSm: effective coordination number 5.4, with Sm–O bonds of 2.33 Å. Of its oxygens, 42% also bind Si and 53% Hf. Its depths have a standard deviation of 2.4 Å.\nAgainst the stack with no layer, Si–O–Si bridges change by −3.4 ± 0.2 a cell, and oxygens on just one Si by +6.9 ± 0.4. Against the blank, whose HfO₂ itself opens about two bridges, they change by −1.1 ± 0.2 and +2.1 ± 0.4.\nThickness added to the stack with no layer: +4.17 ± 0.02 Å. The melt was held 4.27 Å taller, by an assumed 39.2 Å³ for each added cation with its oxygen, so this thickness mostly repeats an input.\nGap of the whole slab: 4.86 ± 0.05 eV, against 5.09 in the blank. It is r²SCAN's mean of 3.86 eV, plus the 1.00 eV that HSE06 adds in 4 of the cells.\nIn r²SCAN the highest filled state lies 95% on O, with 23% in the two unmelted outer layers. In r²SCAN the lowest empty state lies 49% on O, 33% on Hf, 12% on Sm, 6% on Si, with 52% in the two unmelted outer layers. A state's shares are as our DFT code divides it among the atoms, and another division would give other shares.\nEnergy to take in a cation from Sm₂O₃ (space group 206, relaxed in r²SCAN in VASP): −0.15 ± 0.02 eV. It includes what the fast quench leaves in the glass.\nThe learned potential is poor for open 4f shells, so it melted Y in place of Sm, and only the DFT relaxation tells the two apart. There Sm is trivalent, with its 4f electrons held in the core, so their levels are left out of the gap.\nThe blank's layer has as many cations as this one. What HSE06 adds to the blank is taken from a blank with eight. No cell was tested for whether bonds still join the silica to the hafnia.\nr²SCAN's root mean square force on the melted atoms was 0.59 eV/Å before it relaxed them. The largest force left in a cell has a median of 0.21 eV/Å, and is at most 3.04.", "notes_on_the_results": {"known_limit": "Where our DFT code holds a lanthanide's 4f shell in the core, it uses pslibrary's PAW files with an added f projector. That projector was set by agreement with VASP, so a repeat in VASP isn't wholly independent. "}, "run_times": ["melt and quench of 2 cells with the learned potential PET-MAD, 64 runs (174 atoms): 2,109 to 6,602 s each on 4 vCPUs (AMD EPYC, Intel Xeon).", "r²SCAN relaxation in our DFT code, 126 runs (174 atoms): 210 to 1,578 s each on 16 vCPUs (AMD EPYC, Intel Xeon).", "HSE06 single point in our DFT code, 4 runs (174 atoms): 785 to 1,140 s each on 16 vCPUs (AMD EPYC, Intel Xeon)."]}